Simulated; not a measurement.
{"formula": "AlV4S8", "space_group": "F-43m", "property": "the paramagnet's gap, local moments and mass enhancement, from its d electrons' repulsion", "method": {"name": "DFT+DMFT, starting from the crystal as relaxed in r²SCAN", "program": "w2dynamics 1.1.5; Quantum ESPRESSO 7.5; TRIQS 4.0.2", "settings": {"double_counting": "fixed", "bands": "pbesol", "kelvin": 600, "anion_u": true}, "run_in": "PBEsol+DMFT at 600 K with a fixed double counting", "by_quantity": ["band gap, Sommerfeld coefficient: PBEsol+DMFT at 600 K with a fixed double counting, paramagnetic"], "in_general": "Dynamical mean-field theory solves open d shells' density–density repulsion by quantum Monte Carlo, without magnetic order, spin–orbit coupling or correlations between atoms. It starts from DFT, with a fixed U lowering anions' p levels. U is from linear response (±0.5 eV), and J 70% of the atom's. Gaps are mostly within 1 eV of measurement (Fe₂O₃'s is nearly doubled), γ within about threefold. Some Mott insulators stay metallic. This calculation starts from PBEsol's bands. In our tests its gaps on r²SCAN's and PBEsol's bands differed by up to about 0.8 eV, either way. On r²SCAN's its γ was lower in 9 of 10 metals, typically by 15%, and so further below measurement in 8. On r²SCAN's bands over a third of the high-spin oxides of Mn, Fe and Co didn't settle, and so got no values. On PBEsol's, the fluoride MnF₂'s gap is 2 to 4 eV too narrow. Quantum ESPRESSO gives the bands and U. TRIQS gives the orbitals and lattice sums, and w2dynamics the Monte Carlo, which TRIQS repeats. Our own scripts run the loop, fit the self-energy, and derive gaps, masses and γ.", "caveats": ["Peaks that lie over 1 eV away are rough, and may merge.", "A broad band may give none, though it holds many states. A lasting moment is the square root of the spin's correlation over an imaginary time of ħ/2kT.", "The ground state's runs didn't search the filling of the open d or f shell, so a state of lower energy, perhaps with a gap, may have been missed.", "Hund's coupling, the double counting and the use of a U on anions were chosen here to suit measured gaps, masses and heat capacities, perhaps including this crystal's."]}, "notes": ["DFT+DMFT of the paramagnet at 600 K, by w2dynamics and TRIQS on Quantum ESPRESSO's PBEsol bands without spin. The p levels are lowered by a fixed U, from linear response in other compounds: 3 eV on S. The d shells have U from linear response and J at 70% of the free atom's: 5.1 and 0.64 eV for V. The double counting is fixed at the bands' own d counts, which holds the shells near those, in place of the density's feedback."], "structure": {"cell": {"a": 9.701}, "sites": [["Al", "4a", 0, 0, 0], ["V", "16e", 0.3939, 0.3939, 0.3939], ["S", "16e", 0.1346, 0.1346, 0.1346], ["S", "16e", 0.6284, 0.6284, 0.6284]], "relaxed_in": "r²SCAN", "starting_structure": "a calculated one from the Materials Project"}, "values": {"paramagnet's_state_by_DMFT_(insulator_semimetal_bad_metal_damped_metal_or_Fermi_liquid)": "damped metal", "paramagnet's_gap_by_DMFT_in_eV": 0, "magnetic_ions'_share_of_the_states_at_the_poorer_edge_of_the_gap_by_DMFT_taken_as_0_if_there_is_no_gap_or_a_wide_band_sets_it_in_%": 0, "mass_enhancement_by_DMFT": 2.1, "electronic_heat_capacity_coefficient_γ_by_DMFT_per_formula_unit_in_mJ/(mol_K²)": 49.5, "paramagnet's_largest_lasting_local_moment_along_one_axis_by_DMFT_in_μB": 0.8, "largest_instantaneous_local_moment_along_one_axis_by_DMFT_in_μB": 1.97}, "notes_on_the_results": {"notes": ["The paramagnet has no gap. Within a few kT of the Fermi level it has 0.67 states per eV per atom, against 0.76 in the bands. Its quasiparticles are 2.1 times as heavy as band electrons. Without that mass, but shifted by the self-energy and interpolated onto a finer mesh, their bands would have 0.78 states per eV per atom over about 0.1 eV at the Fermi level, or 10.1 per formula unit. With the mass, that gives a γ of 49.5 mJ/(mol K²) per formula unit, or 3.8 per atom, to which phonons would add. Those shifted bands' states are 92% V d, and the mass is the mean over them of each orbital's own, which is 1 − Im Σ/ω at the first Matsubara frequency, with 1 for the rest. With neither the mass nor the shift, the same sum gives 10.3 states per eV per formula unit, and a γ of 24.2. The quasiparticles are short-lived at 600 K, which makes it a damped metal, and the mass and γ rough. Their scattering rate, as a half-width, is 1.0 kT. Extrapolated to zero frequency, −Im Σ keeps 60% of its value at the first Matsubara frequency. They count as short-lived beyond 50%, if that rate is also over 0.5 kT.", "V's d shell holds 3.68 electrons with its share of the bonds (3.71 in the bands), and that number fluctuates by ±0.92. Electrons in each orbital, lowest level first, with its mass enhancement: t₂g 0.79 (2.1) × 2; t₂g 0.83 (2.3); eg 0.63 (1.2) × 2.", "V's moment is 1.97 μB at any instant, as a root mean square along one axis, and 0.83 μB of that lasts rather than being screened. Independent electrons with these occupations would have 1.52 μB at any instant. Its d states peak at about −2.8, +0.0 and +1.6 eV from the Fermi level. Peaks that lie over 1 eV away are rough, and may merge. A broad band may give none, though it holds many states. A lasting moment is the square root of the spin's correlation over an imaginary time of ħ/2kT. In a Fermi liquid it shrinks on cooling, and under about 0.15 μB it can't be told from zero."]}, "run_times": {"this_calculation": ["Quantum ESPRESSO, DFPT@PBEsol linear-response Hubbard U with its ground state (13 atoms, 1 perturbed atom, coarse k- and q-meshes): 1.9 min on 16 vCPUs (AMD EPYC)."]}}